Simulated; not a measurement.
{"formula": "MoO2", "space_group": "Fm-3m", "property": "effective masses", "method": {"name": "r²SCAN+U without spin–orbit coupling or phonons, as the bare bands' conductivity masses, averaged over each edge's carriers at 300 K", "program": "The DFT code and BoltzTraP2 26.3.1", "known_error": "We have no test on magnets, whose masses depend strongly on the functional and the U."}, "notes": ["The distance to the next band is the least at one k-point, among the states within 0.1 eV of the edge.", "A density-of-states mass is that of one band with both spins which would hold as many carriers.", "The moments are held in their order, which a real crystal may have lost at 300 K. Another order, even of nearly the same energy, can halve or double a heavy mass.", "These masses can depend strongly on the U, and with the same U two codes differed by a quarter in one of our tests. Real carriers in such a crystal may hop as small polarons, which are left out.", "Coordinates of k are in the reciprocal axes of the conventional cell.", "The remaining notes are on the crystal's structure and ground state.", "The gap in r²SCAN+U may be too narrow, but a U on Mo or W can also open a gap in a crystal that is really a metal.", "r²SCAN+U can choose the wrong magnetic order, or give one to a crystal that really has none."], "caution": "Some of these results are doubtful; see the notes after them.", "structure": {"cell": {"a": 4.938}, "sites": [["Mo", "4a", 0, 0, 0], ["O", "8c", 0.25, 0.25, 0.25]], "relaxed_in": "r²SCAN+U (U = 2.7 eV on Mo)", "starting_structure": "a calculated one from the Alexandria database"}, "values": {"electron_mass_mₑ": 1.1, "electron_density_of_states_mass_mₑ": 3.5, "effective_density_of_conduction_states_at_300_K_per_cm3": 1.6e+20, "conduction_bottom_at": "X", "distance_to_the_next_conduction_band_of_its_spin_eV": 1.28, "distance_to_the_conduction_bottom_of_the_other_spin_eV": 0.28, "hole_mass_mₑ": 1.3, "hole_density_of_states_mass_mₑ": 5.4, "effective_density_of_valence_states_at_300_K_per_cm3": 3.2e+20, "valence_top_at": "near k = (0.4, 0.39, 0)", "distance_to_the_next_valence_band_of_its_spin_eV": 0.8, "distance_to_the_valence_top_of_the_other_spin_eV": 0.72}, "ground_state": {"method": "r²SCAN+U", "program": "dft", "energy_above_hull_meV_per_atom": 0, "magnetic_order": "ferromagnetic"}, "notes_on_the_results": {"notes": ["HSE06 puts the conduction bottom at Γ, so the electrons' masses may differ from these.", "HSE06 puts the valence top at W, so the holes' masses may differ from these.", "The remaining notes are on the crystal's structure and ground state.", "A U works against bonds between atoms of Mo or W, and favours moments in their place: in our tests with r²SCAN, it removed the pairs of MoO₂'s measured structure, and took the real La₂Mo₂O₇ from 9 to 67 meV per atom above the hull. Here such atoms have moments and lie near enough to bond, so those moments, the structure and any gap may be false, and the crystal may seem more stable than it is."]}, "run_times": {"this_property": ["r²SCAN+U single point with band energies, 7 runs (3 atoms, 12×12×12 k-mesh, spin-polarised): from 5 s (bands at 72 k-points) to 10 s (bands at 320 k-points) on 4 vCPUs (AMD EPYC), summing to 55 s.", "BoltzTraP2, band interpolation and Boltzmann transport (3 atoms, 4 bands, 815 irreducible k-points): 90 s on 4 vCPUs (Intel Xeon).", "Together these used 9.7 vCPU-minutes."]}}